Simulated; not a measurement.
{"formula": "GdAl2", "space_group": "Fd-3m", "property": "relaxed structure and ground state", "method": {"name": "PBE", "program": "dft", "in_general": "The crystal is relaxed with density functional theory in a plane-wave PAW code, using PBE, a GGA functional, with spin. DFT starts from a learned potential's guess (PET-MAD or PET-OMat) where that lies near the starting structure, and from the starting structure too where the guess goes far. A few collinear magnetic orders are tried wherever a moment survives, and the relaxation keeps the starting symmetry unless such an order lowers it. All this is at 0 K, for perfectly ordered crystals, without zero-point energy, spin–orbit coupling, a Hubbard U or long-range dispersion forces."}, "values": {"volume_Å3_per_atom": 20.65, "density_g_per_cm3": 5.66, "formation_energy_eV_per_atom": -0.531, "band_gap_eV": 0.0, "magnetic_order": "ferromagnetic", "net_spin_moment_μB_per_formula_unit": 7.4, "largest_atomic_spin_moment_μB": 7.17}, "structure": {"origin_choice": 2, "cell": {"a": 7.914}, "sites": [["Gd", "8a", 0.125, 0.125, 0.125], ["Al", "16d", 0.5, 0.5, 0.5]], "relaxed_in": "PBE", "starting_structure": "a calculated one from the Materials Project", "before_relaxation": {"space_group": "Fd-3m", "origin_choice": 2, "cell": {"a": 7.884}, "sites": [["Gd", "8a", 0.125, 0.125, 0.125], ["Al", "16d", 0.5, 0.5, 0.5]]}}, "notes_on_the_results": {"notes": ["Relaxed GdAl₂: space group Fd-3m, 6 atoms in the primitive cell, 20.65 Å³ per atom, 5.66 g/cm³", "Neighbours: Gd has 12 Al at 3.28 Å and 4 Gd at 3.43 Å. Al has 6 Al at 2.80 Å and 6 Gd at 3.28 Å [icosahedron].", "Formation energy: −0.531 eV per atom, from hcp Gd (space group P6_3/mmc, antiferromagnetic in PBE, unlike the real metal) and fcc Al (space group Fm-3m).", "Magnetism: ferromagnetic, with a net moment of 7.40 μB per formula unit (μ₀M = 1.392 T). The moments within atomic spheres, whose radii are about 0.4 of each atom's shortest bond and so grow with it, are Gd 7.17 μB.", "This is the lowest state found from six collinear starts. On the structure relaxed from parallel spins, rougher runs with fewer k-points give the states these energies in meV per Gd, by the share of Gd–Gd pairs that are opposed: parallel, 0; 1/4 at 3.43 Å and 7/12 at 6.56 Å, +16.6; 1/4 at 3.43 Å and 3/4 at 6.56 Å, +18.7; half at 3.43 Å and half at 6.56 Å, +28; all at 3.43 Å and all at 6.56 Å, +30. With each relaxed and with the full k-points, the best other state lies 15.2 meV per Gd higher. The list leaves out further states, from +46 up.", "Band gap (PBE): none, so it is a metal. The density of states at the Fermi level, averaged over about 0.1 eV, is 0.54 per eV per atom. Its spin polarisation is 37%, in favour of the minority spin."]}, "run_times": {"this_calculation": ["PBE single point, 10 runs (spin-polarised): from 7 s (6 atoms, 7×7×7 k-mesh, light settings) to 19 s (12 atoms, 216 k-points, light settings) on 4 vCPUs (AMD EPYC), summing to 1.9 min.", "PBE single point, 3 runs (spin-polarised): from 7 s (24 atoms, 108 k-points, light settings) to 27 s (24 atoms, 256 k-points) on 16 vCPUs, summing to 43 s.", "PBE relaxation (6 atoms, 7×7×7 k-mesh, spin-polarised, 4 steps): 13 s on 4 vCPUs (AMD EPYC).", "PBE relaxation, 2 runs (spin-polarised, 4 steps): 10 s (12 atoms, 512 k-points) and 38 s (24 atoms, 256 k-points) on 16 vCPUs (AMD EPYC).", "PBE single point with band energies (6 atoms, 1,024 k-points, bands at 72 k-points, spin-polarised): 14 s on 4 vCPUs (AMD EPYC).", "Together these used 34 vCPU-minutes."]}}